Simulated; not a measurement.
{"material": "Ruddlesden–Popper Sr₂TiO₄ with 2 Al for Ti and 1 O vacancy in 4 formula units, in the lowest arrangement found, stress-free", "wanted": "its permittivity, soft modes and gap, as a capacitor's dielectric", "method": "Plane-wave PAW DFT in VASP 6.6.1 (a patched build, r10), at 0 K and without spin, in a neutral periodic cell, Sr₈Ti₂Al₂O₁₅. It has a cutoff of 600 eV, mostly the GW potentials, a correction for Pulay stress, and 8 k-points, moved a quarter of a step off Γ. The learned potential PET-MAD relaxed all 7 distinct arrangements of the added and missing atoms. It then searched for distortions from 188 shaken starts, and PBEsol relaxed its lowest minimum. The arrangements had two searches, of which the second and longer favoured symmetric ones, and replaced the first only if PBEsol put it 3 meV per formula unit lower. As the cell repeats, its added Al atoms form endless sheets of sites under 4 Å apart. Each functional relaxed the atoms and the lattice itself, and went on downhill wherever a vibration at Γ was unstable, alone or with a strain, whose stiffness was taken from the learned potential. So only distortions with this cell's period were tried. Force constants are by central differences: along all 78 directions in PBEsol, and along the soft and polar ones (15 in r²SCAN+rVV10 and 15 in the LDA) in the others, with PBEsol's between the rest. Optical permittivities and Born charges are by perturbation theory, which VASP doesn't have for meta-GGAs. So each permittivity that is labelled r²SCAN+rVV10 has that functional's structure and forces, but PBEsol's optical part and Born charges on that structure. For fields of 1 MV/cm, the atoms are relaxed at fixed strain under the field's forces on their zero-field Born charges, with the symmetry that the field leaves. Gaps are on a finer mesh through Γ. A hybrid's is for the r²SCAN+rVV10 structure, as PBEsol's gap there plus the hybrid's change from it on a coarse mesh. The dielectric-dependent hybrid is PBE0 with its share of exact exchange set to 1 over PBEsol's mean optical permittivity there.", "definitions": "Permittivities are relative and at fixed strain, for one domain with classical ions at 0 K, and have no part from moving walls, hopping defects or carriers. a, b and c are the conventional axes of the ideal Ruddlesden–Popper structure, as this cell deforms them. Where it shears them, values along a, b and c are along the three perpendicular directions that lie nearest to them. A mean is a third of the trace. A numerical range is for every force constant being 0.1 eV/Å² stiffer or softer, and a permittivity is given as over a value where a direction that carries a dipole is too flat to resolve. The permittivity between two fields is the change in electric displacement over the change in field, each applied to the relaxed cell. An axis's soft mode is the lowest transverse vibration that gives at least a tenth of the ions' permittivity along it, or else the one that gives most. Where several give about a tenth, a slight change in the forces can change which that is. A negative frequency is an imaginary one. A polar distortion is one that allows a polarisation which the ions on their ideal sites wouldn't, and may be only a dopant's off-centring. Shifts are from the nearest ideal sites, less the anions' mean shift. Their polarisation has no part from the electrons, and includes that of the atoms that move around a dopant or vacancy, which isn't ferroelectricity. Space groups hold within 0.012 Å, and coordinations are Hoppe's effective ones. A cell's framework is the bonds of the cations on Ti's sites, up to 1.3 times each one's mean length. The cell counts as its phase while it keeps most of the ideal framework's bonds, gains few others, and keeps roughly its shape, so it may be tilted, distorted, or rebuilt around a dopant.", "known_errors": ["Against measurements, where the first method is judged by marks that were set beforehand. In these checks alone, a cell with any polar distortion counts as having a 1/ε of 0, since none of the measured crystals is ferroelectric.", "1/ε of titanates and KTaO₃ at room temperature, in r²SCAN+rVV10, PBEsol and the LDA: 5 values are off by a mean 46%, 61% and 32%, or with signs −43%, −61% and −12% (mark 20%). That misses. Scored again afterwards, with each polar cell's own permittivity: 5 values are off by a mean 36%, 42% and 32%, or with signs −33%, −41% and −12%.", "1/ε of rutile, titanates and BaZrO₃ under 50 K, in r²SCAN+rVV10, PBEsol and the LDA: 6 values are off by a mean 32%, 49% and 31%, or with signs −27%, −49% and −2.7% (mark 20%). That misses.", "1/ε between undoped oxides or their axes, in r²SCAN+rVV10, PBEsol and the LDA: 20 changes are off by 23%, 24% and 26% of their mean size (mark 50%); the sign is right in 20, 20 and 20 of 20 (mark 80%). That passes. Scored again afterwards, with each polar cell's own permittivity: 20 changes are off by 24%, 26% and 26% of their mean size; the sign is right in 20, 19 and 20 of 20.", "1/ε with doping or alloying, in rutile, perovskites and MgO, where Al in rutile has only a sign, in r²SCAN+rVV10, PBEsol and the LDA: 7 changes are off by 132%, 122% and 136% of their mean size (mark 50%); the sign is right in 8, 5 and 7 of 10 (mark 80%). That misses. Scored again afterwards, with each polar cell's own permittivity: 7 changes are off by 62%, 72% and 63% of their mean size; the sign is right in 8, 6 and 7 of 10.", "Whether a crystal, alloy or strained film is ferroelectric when cold, in r²SCAN+rVV10, PBEsol and the LDA: it's right in 17, 15 and 17 of 19 (mark 80%). That passes.", "SrTiO₃'s permittivity between ±1 MV/cm at room temperature, from a fit that is probably extrapolated, and which of two directions in rutile a field lowers more, in r²SCAN+rVV10, PBEsol and the LDA: 1 value is off by 39%, 54% and 17%, or with signs 39%, 54% and 17% (mark 30%); the sign is right in 1, 1 and 1 of 1 (mark 100%). That misses.", "Undoped oxides' soft modes at room temperature, in r²SCAN+rVV10, PBEsol and the LDA: 11 values are off by a mean 17%, 27% and 15%, or with signs −14%, −27% and −9% (mark 15%). That misses.", "Undoped oxides' lattice constants at room temperature, in r²SCAN+rVV10, PBEsol and the LDA: 12 values are off by a mean 0.2%, 0.3% and 1.2%, or with signs −0.2%, −0.3% and −1.2% (mark 0.5%). That passes.", "Undoped oxides' optical permittivity, which for the first method is PBEsol's on its structure, in r²SCAN+rVV10, PBEsol and the LDA: 7 values are off by a mean 15%, 16% and 15%, or with signs 15%, 16% and 15% (mark 10%). That misses.", "Undoped oxides' gaps, mostly optical ones, in HSE06, the dielectric-dependent hybrid, r²SCAN+rVV10, PBEsol and the LDA: 18 values are off by a mean 8%, 6%, 29%, 42% and 40%, or with signs −2.6%, 3.0%, −29%, −42% and −40% (mark 10%); 11 changes are off by 38%, 20%, 38%, 48% and 43% of their mean size (mark 50%); the sign is right in 10, 11, 10, 9 and 10 of 11 (mark 80%). That passes.", "A ferroelectric cell's permittivity is that of one frozen domain. So a dopant or strain that makes it more polar can lower it here, and yet raise it at room temperature, by bringing the Curie point nearer. No such permittivity has a check against measurements.", "A finer k-mesh moved a soft mode's force constant by up to 0.1 eV/Å² in rutile, anatase and SrTiO₃, which is about 3% of a permittivity of 100, and 30% of one of 1,000. Equivalent axes can differ by as much. Four cases were repeated whole on finer meshes, which moved their gaps by under 1%.", "In the first 63 repeats in Quantum ESPRESSO, with other potentials, PBEsol's 1/ε differed by a median 3%. Soft crystals differed more: KTaO₃'s permittivity was about 330 here and 2,500 there, and BaO's 109 and 75.", "A doped cell is one arrangement, and not an average over them. So the arrangement, and the cell's shape, can decide the sign of a change, and of a trend with the share.", "The learned potential slightly favours polar forms. Of the first 135 cells that were searched again from another seed, two ended lower, by 1 and 4 meV per formula unit. "], "static_permittivity_along_a_b_c": {"r²SCAN+rVV10": [39.1, 39.3, 13.3], "PBEsol": [48.2, 49.0, 14.0], "LDA": [38.9, 39.0, 13.3]}, "mean_static_permittivity": {"r²SCAN+rVV10": 30.5, "PBEsol": 37.0, "LDA": 30.4}, "optical_permittivity_along_a_b_c": {"PBEsol on the r²SCAN+rVV10 structure": [4.46, 4.45, 4.29], "PBEsol": [4.45, 4.44, 4.3], "LDA": [4.46, 4.45, 4.31]}, "along b (the most polarisable axis in PBEsol)": {"static_permittivity's_numerical_range": {"r²SCAN+rVV10": [38.1, 40.5], "PBEsol": [47.0, 51.2], "LDA": [37.8, 40.3]}, "permittivity_between_fields_of_±1_MV_per_cm": {"r²SCAN+rVV10": 38.4, "PBEsol": 46.4, "LDA": 38.2}, "polarisation_gained_in_each_field_uC_per_cm2": {"r²SCAN+rVV10": [3.31, 3.31], "PBEsol": [4.02, 4.02], "LDA": [3.3, 3.3]}, "energy_stored_in_each_field_J_per_cm3": {"r²SCAN+rVV10": [1.63, 1.63], "PBEsol": [1.95, 1.95], "LDA": [1.64, 1.64]}}, "soft_mode_along_a_b_c_per_cm": {"r²SCAN+rVV10": [151, 153, 242], "PBEsol": [132, 132, 231], "LDA": [146, 146, 245]}, "its_share_of_the_ions'_permittivity": {"r²SCAN+rVV10": [0.61, 0.57, 0.49], "PBEsol": [0.68, 0.64, 0.11], "LDA": [0.62, 0.57, 0.51]}, "the_cell's_lowest_and_highest_optical_vibration_per_cm": {"PBEsol": [74, 884]}, "gap_eV": {"r²SCAN+rVV10": 1.75, "PBEsol": 1.37, "LDA": 1.37, "HSE06": 2.93, "dielectric-dependent hybrid": 3.46}, "dielectric-dependent_hybrid's_share_of_exact_exchange": 0.227, "space_group": {"r²SCAN+rVV10": "Cmmm", "PBEsol": "Cmmm", "LDA": "Cmmm"}, "a_b_c_A": {"r²SCAN+rVV10": [3.856, 3.854, 12.362], "PBEsol": [3.855, 3.856, 12.308], "LDA": [3.816, 3.814, 12.195]}, "angles_deg": {"r²SCAN+rVV10": [90.0, 90.0, 90.0], "PBEsol": [90.0, 90.0, 90.0], "LDA": [90.0, 90.0, 90.0]}, "volume_per_formula_unit_A3": {"r²SCAN+rVV10": 91.85, "PBEsol": 91.47, "LDA": 88.74}, "mean_polar_shift_of_Ti_along_a_b_c_A": {"r²SCAN+rVV10": [0.0, 0.0, 0.0], "PBEsol": [0.0, 0.0, 0.0], "LDA": [0.0, 0.0, 0.0]}, "mean_angle_at_the_anions_that_join_octahedra_deg": {"r²SCAN+rVV10": 180.0, "PBEsol": 180.0, "LDA": 180.0}, "what_explains_them_in_r²SCAN+rVV10": {"by_element": {"Sr": {"mean_bond_A": 2.631, "shortest_bond_A": 2.436, "coordination": 8.0, "largest_shift_A": 0.1, "mean_PBEsol_born_charge_along_a_b_c_e": [2.45, 2.33, 2.57]}, "Al": {"mean_bond_A": 1.86, "shortest_bond_A": 1.759, "coordination": 4.8, "largest_shift_A": 0.17, "mean_PBEsol_born_charge_along_a_b_c_e": [2.09, 3.17, 3.12]}, "Ti": {"mean_bond_A": 1.944, "shortest_bond_A": 1.911, "coordination": 6.0, "largest_shift_A": 0.02, "mean_PBEsol_born_charge_along_a_b_c_e": [7.09, 7.1, 4.58]}, "O": {"largest_shift_A": 0.26, "mean_PBEsol_born_charge_along_a_b_c_e": [-2.53, -2.61, -2.4]}}, "framework's_bonds": {"ideal": 22, "lost": 0, "new": 0}, "cations_on_the_sites_beside_each_anion_vacancy": ["Al Al"], "valence_edge": {"over_the_mean_potential_at_the_oxygen_cores_eV": 122.28, "elements'_shares": {"O": 0.95, "Sr": 0.05}}, "conduction_edge": {"over_the_mean_potential_at_the_oxygen_cores_eV": 124.03, "elements'_shares": {"Ti": 0.95}}}, "changes": {"from": "Ruddlesden–Popper Sr₂TiO₄, stress-free", "1000 over the mean static permittivity": {"r²SCAN+rVV10": 13.9, "PBEsol": 11.6, "LDA": 13.4, "methods_agree_on_the_sign": "yes"}, "the permittivity between fields of ±1 MV/cm along the most polarisable axis": {"r²SCAN+rVV10": -29.0, "PBEsol": -35.7, "LDA": -27.6, "methods_agree_on_the_sign": "yes"}, "the gap, in eV": {"r²SCAN+rVV10": -0.68, "PBEsol": -0.63, "LDA": -0.62, "HSE06": -0.62, "dielectric-dependent hybrid": -0.36, "methods_agree_on_the_sign": "yes"}}, "r²SCAN+rVV10_structure": {"cell_A": [[3.856, 3.854, 0.0], [3.856, -3.854, 0.0], [0.0, 0.0, -12.362]], "fractional_positions": {"Sr": "0.9967 0.4967 0.1501; 0.9967 0.4967 0.8499; 0.5033 0.0033 0.1501; 0.5033 0.0033 0.8499; 0.9990 0.0010 0.6423; 0.9990 0.0010 0.3577; 0.5010 0.4990 0.6423; 0.5010 0.4990 0.3577", "Al": "0.0219 0.5219 0.5000; 0.4781 0.9781 0.5000", "Ti": "0.0021 0.9979 0.0000; 0.4979 0.5021 0.0000", "O": "0.9679 0.4679 0.6475; 0.9679 0.4679 0.3525; 0.2500 0.2500 0.5000; 0.0049 0.9951 0.1606; 0.0049 0.9951 0.8394; 0.5321 0.0321 0.6475; 0.5321 0.0321 0.3525; 0.2500 0.2500 0.0000; 0.2500 0.7500 0.5000; 0.2500 0.7500 0.0000; 0.7500 0.7500 0.5000; 0.4951 0.5049 0.1606; 0.4951 0.5049 0.8394; 0.7500 0.7500 0.0000; 0.7500 0.2500 0.0000"}}, "run_times": ["a search with the learned potential PET-MAD (27 atoms): 87 s on 16 vCPUs (Intel Xeon).", "a search with the learned potential PET-MAD (27 atoms): 118 s on 32 vCPUs (Intel Xeon).", "PBEsol relaxation in VASP, 2 runs (27 atoms): 145 to 168 s each on 16 vCPUs (Intel Xeon).", "PBEsol forces on displaced atoms in VASP, 2 runs (27 atoms): 769 to 1,158 s each on 16 vCPUs (AMD EPYC).", "r²SCAN+rVV10 relaxation in VASP (27 atoms): 1,050 s on 16 vCPUs (AMD EPYC).", "PBEsol permittivity and Born charges by perturbation theory in VASP, 2 runs (27 atoms): 718 to 823 s each on 16 vCPUs (AMD EPYC).", "r²SCAN+rVV10 forces on displaced atoms in VASP, 4 runs (27 atoms): 769 to 980 s each on 16 vCPUs (AMD EPYC, Intel Xeon).", "r²SCAN+rVV10 relaxation under constant forces in VASP (27 atoms): 1,391 s on 16 vCPUs (Intel Xeon).", "r²SCAN+rVV10 levels on a fine mesh in VASP (27 atoms): 356 s on 16 vCPUs (AMD EPYC).", "PBEsol relaxation under constant forces in VASP (27 atoms): 225 s on 16 vCPUs (AMD EPYC).", "PBEsol levels on a fine mesh in VASP, 2 runs (27 atoms): 186 to 254 s each on 16 vCPUs (AMD EPYC, Intel Xeon).", "LDA relaxation in VASP (27 atoms): 282 s on 16 vCPUs (AMD EPYC).", "LDA forces on displaced atoms in VASP, 2 runs (27 atoms): 156 to 856 s each on 16 vCPUs (AMD EPYC, Intel Xeon).", "LDA permittivity and Born charges by perturbation theory in VASP (27 atoms): 904 s on 16 vCPUs (AMD EPYC).", "LDA relaxation under constant forces in VASP (27 atoms): 315 s on 16 vCPUs (AMD EPYC).", "LDA levels on a fine mesh in VASP (27 atoms): 213 s on 16 vCPUs (AMD EPYC).", "HSE06 single point in VASP (27 atoms): 1,015 s on 32 vCPUs (AMD EPYC).", "dielectric-dependent hybrid single point in VASP (27 atoms): 641 s on 32 vCPUs (AMD EPYC)."]}